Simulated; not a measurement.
{"material": "amorphous SiO₂/largely crystalline HfO₂ with an oxide layer of Tm, at 3.6×10¹⁴ cations/cm²", "family": "thinner and thicker dipole layers between amorphous silica and largely crystalline hafnia", "design": {"dopant": "Tm", "codopant": null, "share": 50, "cations": 4}, "added_cations_1e14_per_cm2": {"Tm": 3.63}, "method": "Learned potentials made this structure. NEP89 quenched the two films, and PET-MAD relaxed them, and then, with every mass set to 25 u, melted the middle of the stack at 5000 K, held it at 3200 K for 4.5 ps, cooled it to 1400 K in 9 ps and then to 100 K, and relaxed it. r²SCAN in our DFT code at 500 eV (PAW, Γ point, dipole correction) then relaxed it for up to 12 steps, towards 0.12 eV/Å. Atoms tagged 0 stayed where the potentials put them, and those tagged 2 moved as one body. The undoped stacks' and crystalline oxides' values were calculated beforehand in our DFT code, with the same PAW files. A threshold shift is the vacuum step of a blank, which is the same stack with a layer of HfO₂, less this stack's. The learned potential is poor for open 4f shells, so it melted Lu in place of Tm, and only the DFT relaxation tells the two apart. There Tm is trivalent, with its 4f electrons held in the core, so their levels are left out of the gap. The blank's layer has as many cations as this one. What HSE06 adds to the blank is taken from a blank with eight. No cell was tested for whether bonds still join the silica to the hafnia.", "check_against_measurements": "At this dose the method failed its check. With La, Al and Y, mean shifts from the blank were 0.165 V off, where predicting no shift gives 0.166, though the three came out in the measured order. From the stack with no layer, which wasn't the check's zero, they were 0.05 V off. The measured values were interpolated or scaled from other doses, and the other elements and quantities are unchecked at this one. No measured shift was compared for Tm.", "limits": "There is no silicon channel, gate metal or fixed charge, and the layer was put at the interface by hand. The potentials have no explicit long-range electrostatics. PET-MAD's energies favour large dipoles more than r²SCAN's do, so it probably exaggerates differences between layers. The slab's free faces can set its gap. The melt's height is fixed by an assumed volume for each oxide, which the added thickness mostly repeats.", "note": "This is one small glass. Its step scatters from glass to glass by 0.6 to 1.2 V, depending on the layer, so only the mean of many is a prediction. A state's shares are as our DFT code divides it among the atoms, and another division would give other shares.", "caution": "Some of these results are doubtful; see the notes after them.", "zero_of_the_shifts": "The blank only adds HfO₂ to HfO₂, which should shift nothing, yet its vacuum step lies 0.21 ± 0.05 V from that of the stack with no layer, for an unknown cause. So the zero of these shifts is unsure by about that much, and those from the blank were mostly more negative than the measured ones. This layer's mean shift is negative from the blank and positive from the stack with no layer, so the calculation doesn't show which way it moves a threshold.", "threshold_shift_of_all_cells_V": {"mean": -0.012, "standard_error": 0.068, "cells": 128, "mean_from_the_stack_with_no_layer": 0.201}, "r2SCAN": {"vacuum_step_hafnia_less_silica_eV": -0.836, "slab_gap_eV": 4.44, "highest_filled_state_shares": {"Si": 0.0, "O": 0.92, "Hf": 0.08, "Tm": 0.0}, "lowest_empty_state_shares": {"Si": 0.0, "O": 0.41, "Hf": 0.59, "Tm": 0.0}, "threshold_shift_V": -0.984, "largest_force_left_eV_per_angstrom": 0.094, "dopants": {"Tm": {"effective_coordination_number": 5.18, "oxygen_bond_angstrom": 2.22, "share_of_its_oxygens_on_Si": 0.67, "share_of_its_oxygens_on_Hf": 0.4}}, "Si_O_Si_bridges": 40, "oxygens_on_one_Si": 16, "O_O_bonds": 0}, "structure_from_the_learned_potentials": {"cell_angstrom": [10.5, 10.5, 28.0], "elements": "Si Si Si O O O O O Si O O O O O O O O O Si O Si O O O Si O O O O O Si O Si O O Si Si O Si Si Si O O O Si O O O Si O O Si O Si Si O O O O O O O O Si O O O Si Si O Si Si Hf O O Hf Hf O Hf O O O O O O Hf O Hf O Hf Hf O O Hf Hf O O O O Hf O O Hf O O O O Hf Hf Hf O Hf O O O O O Hf O O O O O Hf O Hf Hf O Hf O O O Hf O Hf O O O O O Hf O O O O O Tm Tm Tm O O Tm O O", "tags": "1010001100100101101101001010101101011000111101100110110100011001010110001221222122211212222212121222111211211122111121211121212211112222212111211111111111", "positions_angstrom": [[4.708, 8.722, 11.442], [5.356, 6.507, 5.926], [5.319, 1.909, 9.257], [4.18, 5.397, 5.765], [1.628, 4.806, 5.693], [1.114, 8.47, 7.86], [4.355, 2.973, 9.906], [3.45, 3.908, 12.226], [8.049, 5.33, 6.138], [6.78, 2.412, 8.59], [9.039, 9.044, 14.014], [6.089, 2.103, 6.074], [2.906, 4.525, 7.989], [0.887, 9.937, 12.677], [0.042, 10.028, 6.061], [7.401, 1.729, 12.306], [4.744, 7.502, 12.489], [6.75, 5.894, 5.332], [2.974, 5.602, 9.211], [5.71, 9.801, 12.214], [1.043, 8.726, 6.268], [5.224, 8.246, 9.943], [2.514, 9.02, 5.708], [9.442, 9.755, 8.394], [0.474, 1.756, 9.582], [4.476, 9.098, 7.612], [2.866, 6.508, 14.494], [7.927, 3.803, 6.646], [0.979, 8.598, 14.906], [8.487, 1.21, 6.843], [0.528, 4.51, 10.349], [1.512, 0.813, 10.43], [0.017, 8.71, 9.018], [0.312, 4.186, 11.904], [3.513, 2.834, 6.052], [0.079, 9.633, 14.077], [7.743, 9.165, 14.998], [0.571, 7.324, 5.607], [4.574, 1.642, 6.425], [4.758, 7.742, 8.446], [1.656, 9.918, 11.261], [9.508, 1.859, 10.206], [5.833, 0.932, 10.4], [3.217, 9.444, 11.366], [0.358, 5.767, 6.046], [1.132, 3.236, 9.606], [0.798, 8.883, 10.38], [5.62, 6.753, 7.508], [9.351, 6.058, 8.572], [1.563, 5.698, 10.037], [9.435, 4.863, 9.747], [4.083, 9.208, 6.031], [4.215, 5.412, 10.223], [9.903, 4.556, 13.222], [9.804, 0.37, 7.265], [9.568, 7.426, 9.342], [4.896, 7.964, 5.306], [0.142, 5.61, 7.667], [4.504, 1.344, 8.03], [4.945, 1.64, 13.025], [9.742, 3.372, 14.324], [0.369, 1.413, 7.97], [4.37, 0.25, 5.607], [4.539, 4.08, 11.094], [9.456, 5.36, 5.311], [0.167, 5.822, 13.931], [3.315, 7.041, 8.612], [1.523, 5.664, 14.84], [6.01, 0.908, 12.03], [8.207, 6.273, 7.458], [3.06, 4.377, 6.366], [7.349, 2.369, 7.054], [4.872, 6.936, 14.369], [9.894, 5.143, 22.637], [6.398, 7.95, 22.693], [6.763, 7.403, 17.141], [1.148, 9.101, 22.262], [9.896, 10.393, 22.638], [8.145, 3.85, 22.266], [4.053, 8.778, 15.231], [1.146, 7.631, 20.871], [1.145, 5.106, 20.679], [2.895, 5.143, 22.633], [1.373, 6.163, 16.386], [6.353, 1.044, 19.04], [2.896, 1.267, 21.163], [6.74, 7.797, 15.012], [8.148, 9.1, 22.266], [6.393, 2.7, 22.694], [6.395, 1.264, 21.168], [1.146, 3.851, 22.261], [8.144, 2.379, 20.88], [4.729, 0.684, 16.992], [2.897, 6.517, 21.163], [0.752, 2.299, 15.153], [4.654, 10.356, 20.68], [3.415, 8.692, 18.145], [2.897, 7.953, 22.688], [4.652, 5.107, 20.681], [4.646, 3.85, 22.263], [1.045, 2.437, 17.034], [2.917, 5.959, 18.957], [0.916, 5.908, 18.367], [8.147, 7.63, 20.877], [8.132, 6.08, 16.925], [5.432, 5.023, 14.14], [8.145, 5.104, 20.683], [2.346, 8.27, 16.26], [8.396, 5.025, 18.539], [1.238, 9.844, 18.62], [4.649, 7.631, 20.875], [9.894, 1.264, 21.166], [0.965, 8.036, 17.953], [5.763, 2.604, 15.328], [8.171, 9.096, 16.618], [6.448, 9.007, 18.429], [8.145, 10.354, 20.683], [4.74, 5.202, 18.409], [6.396, 5.141, 22.64], [10.174, 4.359, 18.115], [5.026, 6.367, 16.735], [6.613, 3.954, 18.24], [1.144, 10.356, 20.679], [8.059, 10.444, 18.267], [9.899, 7.952, 22.689], [6.167, 2.297, 17.256], [4.65, 9.101, 22.264], [1.144, 2.38, 20.872], [2.864, 1.782, 17.227], [1.887, 4.082, 14.764], [4.102, 3.366, 17.645], [9.96, 0.258, 18.815], [6.398, 6.514, 21.167], [4.647, 2.381, 20.874], [9.895, 6.516, 21.165], [6.397, 10.391, 22.642], [2.898, 10.393, 22.632], [1.927, 10.312, 16.82], [2.894, 2.703, 22.687], [6.389, 6.369, 19.011], [4.726, 9.984, 18.668], [2.891, 0.826, 19.05], [9.896, 2.702, 22.69], [6.803, 10.415, 14.726], [2.87, 1.726, 15.126], [10.466, 0.577, 14.769], [3.877, 3.469, 14.162], [6.89, 3.48, 13.657], [8.038, 3.185, 10.78], [7.932, 1.456, 17.058], [8.415, 4.598, 12.58], [4.773, 0.288, 14.798], [9.699, 6.582, 19.157], [6.098, 3.95, 11.537]]}, "structure_after_r2SCAN": {"cell_angstrom": [10.5, 10.5, 28.0], "elements": "Si Si Si O O O O O Si O O O O O O O O O Si O Si O O O Si O O O O O Si O Si O O Si Si O Si Si Si O O O Si O O O Si O O Si O Si Si O O O O O O O O Si O O O Si Si O Si Si Hf O O Hf Hf O Hf O O O O O O Hf O Hf O Hf Hf O O Hf Hf O O O O Hf O O Hf O O O O Hf Hf Hf O Hf O O O O O Hf O O O O O Hf O Hf Hf O Hf O O O Hf O Hf O O O O O Hf O O O O O Tm Tm Tm O O Tm O O", "tags": "1010001100100101101101001010101101011000111101100110110100011001010110001221222122211212222212121222111211211122111121211121212211112222212111211111111111", "positions_angstrom": [[4.715, 8.673, 11.433], [5.356, 6.507, 5.926], [5.321, 1.9, 9.256], [4.18, 5.397, 5.765], [1.628, 4.806, 5.693], [1.114, 8.47, 7.86], [4.354, 2.953, 9.909], [3.465, 3.884, 12.226], [8.049, 5.33, 6.138], [6.78, 2.412, 8.59], [9.065, 8.91, 13.977], [6.089, 2.103, 6.074], [2.906, 4.525, 7.989], [0.91, 9.883, 12.676], [0.042, 10.028, 6.061], [7.416, 1.666, 12.264], [4.762, 7.437, 12.458], [6.75, 5.894, 5.332], [2.986, 5.597, 9.214], [5.711, 9.757, 12.204], [1.043, 8.726, 6.268], [5.246, 8.227, 9.935], [2.514, 9.02, 5.708], [9.442, 9.755, 8.394], [0.492, 1.737, 9.581], [4.476, 9.098, 7.612], [2.899, 6.357, 14.437], [7.927, 3.803, 6.646], [1.016, 8.465, 14.856], [8.487, 1.21, 6.843], [0.543, 4.483, 10.332], [1.525, 0.792, 10.438], [0.017, 8.71, 9.018], [0.311, 4.111, 11.874], [3.513, 2.834, 6.052], [0.098, 9.514, 14.062], [7.774, 9.0, 14.973], [0.571, 7.324, 5.607], [4.574, 1.642, 6.425], [4.758, 7.742, 8.446], [1.669, 9.887, 11.257], [9.524, 1.839, 10.195], [5.823, 0.884, 10.368], [3.23, 9.404, 11.357], [0.358, 5.767, 6.046], [1.148, 3.216, 9.586], [0.808, 8.861, 10.373], [5.62, 6.753, 7.508], [9.351, 6.058, 8.572], [1.575, 5.679, 10.044], [9.449, 4.852, 9.735], [4.083, 9.208, 6.031], [4.232, 5.395, 10.22], [9.917, 4.462, 13.204], [9.804, 0.37, 7.265], [9.567, 7.425, 9.337], [4.896, 7.964, 5.306], [0.142, 5.61, 7.667], [4.504, 1.344, 8.03], [4.965, 1.588, 12.989], [9.748, 3.257, 14.283], [0.369, 1.413, 7.97], [4.37, 0.25, 5.607], [4.554, 4.059, 11.093], [9.456, 5.36, 5.311], [0.182, 5.722, 13.915], [3.315, 7.041, 8.612], [1.551, 5.533, 14.791], [6.025, 0.858, 11.989], [8.207, 6.273, 7.458], [3.06, 4.377, 6.366], [7.349, 2.369, 7.054], [4.899, 6.81, 14.318], [9.918, 4.861, 22.592], [6.421, 7.668, 22.647], [6.78, 7.194, 17.097], [1.171, 8.819, 22.216], [9.92, 10.11, 22.593], [8.168, 3.568, 22.221], [4.09, 8.622, 15.198], [1.17, 7.349, 20.826], [1.168, 4.824, 20.634], [2.918, 4.861, 22.588], [1.421, 6.015, 16.342], [6.356, 0.817, 18.99], [2.92, 0.985, 21.118], [6.772, 7.634, 14.964], [8.172, 8.818, 22.221], [6.416, 2.418, 22.648], [6.419, 0.982, 21.123], [1.169, 3.569, 22.216], [8.167, 2.097, 20.834], [4.743, 0.489, 16.929], [2.92, 6.235, 21.118], [0.77, 2.167, 15.134], [4.678, 10.074, 20.635], [3.456, 8.468, 18.076], [2.92, 7.671, 22.643], [4.675, 4.825, 20.636], [4.67, 3.568, 22.218], [1.083, 2.25, 17.009], [2.943, 5.729, 18.912], [0.945, 5.733, 18.312], [8.17, 7.348, 20.832], [8.135, 5.863, 16.856], [5.463, 4.898, 14.113], [8.169, 4.821, 20.638], [2.382, 8.108, 16.217], [8.434, 4.813, 18.471], [1.23, 9.664, 18.57], [4.672, 7.349, 20.83], [9.917, 0.982, 21.12], [0.976, 7.857, 17.924], [5.791, 2.449, 15.306], [8.214, 8.905, 16.583], [6.472, 8.796, 18.381], [8.169, 10.072, 20.638], [4.769, 4.993, 18.353], [6.419, 4.859, 22.595], [10.212, 4.194, 17.984], [5.043, 6.18, 16.682], [6.633, 3.752, 18.187], [1.168, 10.074, 20.634], [8.076, 10.24, 18.224], [9.923, 7.67, 22.644], [6.184, 2.091, 17.228], [4.673, 8.819, 22.218], [1.167, 2.098, 20.827], [2.893, 1.577, 17.192], [1.884, 3.946, 14.716], [4.121, 3.169, 17.593], [9.966, 0.078, 18.801], [6.421, 6.232, 21.122], [4.67, 2.099, 20.828], [9.919, 6.233, 21.12], [6.42, 10.109, 22.597], [2.921, 10.111, 22.586], [1.953, 10.12, 16.784], [2.918, 2.421, 22.642], [6.421, 6.153, 18.954], [4.746, 9.769, 18.608], [2.919, 0.597, 19.005], [9.92, 2.42, 22.645], [6.821, 10.248, 14.723], [2.874, 1.573, 15.086], [10.468, 0.445, 14.781], [3.904, 3.343, 14.149], [6.938, 3.371, 13.671], [8.058, 3.175, 10.76], [7.958, 1.268, 17.042], [8.431, 4.538, 12.569], [4.79, 0.139, 14.731], [9.709, 6.353, 19.108], [6.113, 3.897, 11.52]]}, "notes_on_the_results": {"known_limit": "Where our DFT code holds a lanthanide's 4f shell in the core, it uses pslibrary's PAW files with an added f projector. That projector was set by agreement with VASP, so a repeat in VASP isn't wholly independent. "}, "run_times": ["melt and quench of 2 cells with the learned potential PET-MAD, 64 runs (154 atoms): 1,906 to 5,126 s each on 4 vCPUs (AMD EPYC, Intel Xeon).", "r²SCAN relaxation in our DFT code, 128 runs (154 atoms): 114 to 823 s each on 16 vCPUs (AMD EPYC, Intel Xeon).", "HSE06 single point in our DFT code, 4 runs (154 atoms): 477 to 564 s each on 16 vCPUs (AMD EPYC)."]}